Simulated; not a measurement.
{"formula": "BaPtCuSb2", "space_group": "P4/nmm", "property": "orbital make-up of the electronic states", "method": {"name": "r²SCAN, with Löwdin's projections of the states", "program": "our DFT code", "known_error": "In our tests on 61 crystals, our DFT code and VASP agreed within 0.05 eV on a centre and 1 point on a share nine times in ten, but another choice of orbitals often changes a share by 10 to 60% of itself, and typically moves a centre by 0.1 eV, or by 0.3 for an early metal's d and 0.7 for a metal's p."}, "notes": ["Our DFT code projects the states on free atoms' orbitals, made orthogonal by Löwdin's method, and our own script averages over energy, so counts and shares are approximate.", "A shell's centre is the mean energy of the middle 80% of its filled states, over all its element's atoms, and its marks are the means around their 10% and 90% points. Its count includes its share of the bonds, so a formally empty shell has one too.", "Energies are from the Fermi level, and states are counted down to −12 eV, or −17 for Ba 5p, Sb 5s and Sb 5p. A shell may have gaps between its marks, so its centre is a mean and needn't be a level. Weight in a distant band can pull a mark far out, and the centre too.", "Densities of states are of both spins, and are converged to about 5%, except beside narrow peaks and in dips. Those at the Fermi level are averaged over about 0.1 eV, so beside a steep edge they take in its tail.", "The rest of the states lies in shells that aren't named, such as most elements' outer s, or in no orbital, as between the atoms. Most metals' empty p shells aren't projected on, so their neighbours' counts and shares take in part of that weight.", "The empty d shell of Ba is projected on for the shares, and not for the counts.", "The d shell of Ba is wide enough to take in part of the neighbours' states, so its weight at the Fermi level can be too high.", "These states are calculated without spin–orbit coupling, which would split Ba 5p, Pt 5d and Sb 5p."], "structure": {"origin_choice": 2, "cell": {"a": 4.738, "c": 10.737}, "sites": [["Ba", "2c", 0.25, 0.25, 0.2422], ["Pt", "2c", 0.25, 0.25, 0.6203], ["Cu", "2a", 0.75, 0.25, 0], ["Sb", "2b", 0.75, 0.25, 0.5], ["Sb", "2c", 0.25, 0.25, 0.8743]], "relaxed_in": "r²SCAN", "starting_structure": "a calculated one from the Open Quantum Materials Database"}, "values": {"filled_shells": {"Ba 5p": {"electrons_per_atom": 6.0, "centre_eV": -13.54, "lower_mark_eV": -13.7, "upper_mark_eV": -12.7}, "Pt 5d": {"electrons_per_atom": 9.1, "centre_eV": -3.61, "lower_mark_eV": -5.2, "upper_mark_eV": -1.8}, "Cu 3d": {"electrons_per_atom": 9.8, "centre_eV": -2.76, "lower_mark_eV": -3.5, "upper_mark_eV": -1.9}, "Sb 5s": {"electrons_per_atom": 1.7, "centre_eV": -9.53, "lower_mark_eV": -11.5, "upper_mark_eV": -3.8}, "Sb 5p": {"electrons_per_atom": 3.9, "centre_eV": -3.19, "lower_mark_eV": -6.2, "upper_mark_eV": -0.6}}, "states_at_the_fermi_level_per_eV_per_atom": 0.33, "mean_states_per_eV_per_atom_in_ranges_from_the_fermi_level": {"−1.5 to 0 eV": 0.53, "−0.3 to 0 eV": 0.39, "0 to 0.3 eV": 0.29, "0 to 1.5 eV": 0.25}, "shares_at_the_fermi_level_percent": {"Sb 5p": 49, "Pt 5d": 17, "Ba 5d": 14, "Cu 3d": 8, "Sb 5s": 4, "the rest": 9}, "states_at_the_fermi_level_per_eV_per_atom_of_its_element": {"Ba 5d": 0.23, "Pt 5d": 0.28, "Cu 3d": 0.13, "Sb 5s": 0.031, "Sb 5p": 0.41}}, "ground_state": {"method": "r²SCAN", "program": "our DFT code", "energy_above_hull_meV_per_atom": 4, "magnetic_order": "none"}, "notes_on_the_results": {"notes": ["Within 1.5 eV of the Fermi level the density of states, per eV and atom and averaged over about 0.1 eV, is highest (0.70) at −1.25 eV. Within 1.5 eV of the Fermi level it is lowest (0.20) at +1.30 eV."]}, "run_times": {"this_property": ["Our DFT code, r²SCAN single point with density of states, 2 runs (10 atoms, 256 k-points, 1,176-point k-mesh for the density of states): 24 to 29 s each on 16 vCPUs (AMD EPYC).", "Of these, the runs added for the analysis of the shells (methods run: r²SCAN) used 7.7 vCPU-minutes.", "Of these, the runs added for the analysis of the Fermi level (methods run: r²SCAN) used 6.4 vCPU-minutes.", "A calculation may also rest on runs that weren't added for it."]}}